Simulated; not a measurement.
{"formula": "SrTeO3", "space_group": "P2_1/c", "property": "surface energy and band edges", "of": {"face": "(1 0 0)", "termination": "O, with Te at 0.12 Å beneath it as cut"}, "method": {"name": "r²SCAN on a slab, with HSE06 for the band edges that are marked so", "program": "dft", "known_error": "In our tests on ten faces, ionisation energies were on average 0.4 eV off in HSE06 and 0.8 in r²SCAN, and up to 1.1 and 1.7 too low (MgO), and seven faces' affinities 0.3 and 0.4 eV off on average, and up to 0.9 and 1.2; the surface energy is untested."}, "notes": ["The cut breaks 6.3 Sr–O (2.69 Å) and 6.3 Sr–Te (3.51 Å) bonds per nm², for the two new faces together.", "The slab is bare and stoichiometric. A learned potential (PET-OMat) chose its cut and starting positions, from which r²SCAN relaxed it, with its middle held. A reconstruction may have been missed.", "The values leave out spin–orbit coupling.", "The remaining notes are on the crystal's structure and ground state.", "The gap in r²SCAN is typically 20 to 30% too narrow, by our tests."], "structure": {"cell": {"a": 6.796, "b": 7.238, "c": 8.716, "beta": 126.73}, "sites": [["Sr", "4e", 0.139, 0.1286, 0.3695], ["Te", "4e", 0.372, 0.6689, 0.6048], ["O", "4e", 0.0881, 0.6839, 0.9799], ["O", "4e", 0.2221, 0.0297, 0.9368], ["O", "4e", 0.394, 0.5899, 0.8189]], "relaxed_in": "r²SCAN", "starting_structure": "a calculated one from the Materials Project", "slab": {"atoms": 60, "thickness_A": 16.3, "surface_cell": {"a": 7.24, "b": 8.72, "gamma": 90.0}}}, "values": {"surface_energy_J_per_m2": 0.21, "ionisation_energy_eV": 5.66, "electron_affinity_eV": 1.53, "ionisation_energy_hse06_eV": 6.19, "electron_affinity_hse06_eV": 1.19, "gap_at_face_eV": 4.13, "tensile_surface_stress_averaged_over_directions_N_per_m": 0.8, "outer_atoms_move_out_from_slab_middle_A": {"O": -0.18}}, "ground_state": {"method": "r²SCAN", "program": "dft", "energy_above_hull_meV_per_atom": 0, "magnetic_order": "none"}, "run_times": {"this_property": ["The learned potential PET-OMat, first guess at the structure, which DFT may not use (20 atoms): 11 s on 4 vCPUs (AMD EPYC).", "The learned potential PET-OMat, screening and relaxations of candidate slabs, 3 runs (at most 128 atoms): from 1.9 min (1 face) to 7.5 min (14 faces) on 16 vCPUs (AMD EPYC), summing to 12 min.", "r²SCAN relaxation in a fixed cell, 6 runs (cell with vacuum): from 19 s (40 atoms, 6 k-points, 5 steps) to 40 s (60 atoms, 9 k-points, 7 steps) on 16 vCPUs (AMD EPYC), summing to 3.3 min.", "r²SCAN single point, 6 runs (9 k-points, cell with vacuum): from 15 s (40 atoms) to 28 s (60 atoms) on 16 vCPUs (AMD EPYC), summing to 2.0 min.", "r²SCAN single point, 6 runs: from 13 s (20 atoms, 36 k-points) to 34 s (40 atoms, 4 k-points, cell with vacuum) on 4 vCPUs (AMD EPYC), summing to 2.2 min.", "r²SCAN single point with band energies, 3 runs (60 atoms, 9 k-points, cell with vacuum): from 42 s to 66 s (both of those: bands at 16 k-points) on 16 vCPUs (AMD EPYC), summing to 2.6 min.", "r²SCAN single point with band energies, 2 runs (20 atoms, bands at 1 k-point): 10 s (20 k-points) and 11 s (3×3×3 k-mesh) on 4 vCPUs (AMD EPYC).", "HSE06 single point with band energies (20 atoms, 20 k-points, bands at 4 k-points): 20 s on 16 vCPUs (AMD EPYC).", "HSE06 single point, 3 runs (40 atoms, 4 k-points, cell with vacuum): 31 to 74 s each on 16 vCPUs (AMD EPYC), summing to 2.5 min.", "Together these used 6.2 vCPU-hours.", "These runs were for 3 cuts of its faces together."]}}